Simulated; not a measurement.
{"material": "amorphous Hf₆₂Nb₃₈ oxide", "nominal_atomic_percent": {"Hf": 19.44, "Nb": 11.91, "O": 68.65}, "how_its_cells_were_made": "The learned potential PET-MAD-S 1.6 cooled 6 melts of about 100 atoms (starting temperature 3900 to 4400 K) at 85 to 96 K/ps, with its pressure corrected to DFT's, to 45% of their starting temperature, and then to 300 K in a few ps. VASP, in r²SCAN+rVV10 without spin, then relaxed each glass's atoms and volume at 0 K. Springs kept the hot anions from pairing. So fast a quench leaves more disorder than a real glass has, and the composition may really crystallise or unmix.", "cell": "Number 6 of 6. One cell's values scatter about the glass's.", "atoms_in_the_cell": {"Hf": 19, "Nb": 12, "O": 68}, "structure": {"method": "A learned potential's quench, last relaxed in r²SCAN+rVV10 by our DFT code.", "cubic_cell_side_angstrom": 10.917, "positions_angstrom": {"Hf": [[10.23, 2.85, 5.04], [10.77, 10.76, 7.11], [8.83, 5.13, 8.95], [7.79, 10.36, 8.87], [1.61, 0.42, 10.51], [2.57, 9.11, 8.25], [0.49, 6.28, 6.45], [5.16, 0.67, 1.12], [8.18, 9.85, 0.93], [10.51, 8.03, 9.18], [7.87, 0.44, 3.83], [6.04, 3.72, 10.39], [9.5, 2.1, 9.85], [8.53, 6.62, 1.1], [0.47, 3.85, 1.74], [4.47, 1.53, 8.44], [5.18, 5.37, 2.49], [3.43, 10.53, 5.61], [0.91, 3.2, 7.79]], "Nb": [[8.22, 3.67, 1.9], [5.57, 8.34, 10.43], [7.72, 2.25, 7.03], [0.05, 9.57, 2.46], [2.74, 6.55, 10.9], [3.71, 4.61, 7.59], [1.68, 6.41, 3.37], [6.2, 7.02, 7.65], [2.32, 1.35, 2.66], [8.9, 8.56, 5.66], [4.21, 8.4, 2.54], [4.83, 2.41, 4.71]], "O": [[9.43, 10.78, 2.51], [8.73, 2.75, 3.45], [7.32, 5.58, 7.71], [1.93, 6.82, 5.14], [4.4, 1.07, 6.51], [5.13, 3.61, 8.54], [0.51, 5.0, 3.47], [9.97, 6.47, 7.91], [6.52, 0.91, 8.11], [3.04, 0.3, 1.1], [8.66, 1.28, 5.55], [4.84, 9.5, 1.16], [2.48, 7.79, 2.02], [4.0, 9.14, 6.91], [3.15, 0.09, 9.2], [8.56, 0.55, 10.6], [0.66, 9.96, 8.98], [1.66, 5.3, 1.01], [3.34, 5.5, 9.6], [3.86, 3.78, 5.97], [1.84, 5.08, 7.64], [3.01, 1.51, 4.54], [4.55, 6.27, 7.11], [4.26, 1.86, 2.54], [1.8, 10.45, 6.7], [0.34, 4.25, 6.0], [6.86, 0.07, 2.08], [1.5, 2.17, 0.97], [0.6, 10.01, 0.74], [1.41, 10.71, 3.25], [5.09, 1.8, 10.4], [9.84, 7.03, 5.31], [0.5, 1.64, 9.31], [6.43, 10.21, 10.51], [3.73, 8.32, 9.78], [5.5, 3.84, 3.75], [7.9, 3.09, 8.98], [6.3, 2.85, 6.11], [4.87, 4.42, 0.79], [8.96, 3.6, 6.58], [2.79, 2.76, 8.26], [5.98, 6.65, 9.6], [7.73, 4.88, 10.77], [7.21, 7.88, 6.31], [9.5, 6.57, 10.29], [9.22, 9.26, 7.54], [9.42, 8.35, 1.68], [10.42, 3.91, 9.05], [6.38, 8.8, 8.59], [10.32, 9.89, 5.37], [6.02, 0.99, 4.39], [0.27, 1.75, 6.44], [9.15, 0.9, 8.09], [1.27, 7.5, 10.19], [7.3, 5.34, 2.33], [0.73, 2.5, 3.36], [9.69, 5.07, 1.75], [4.53, 6.98, 0.88], [8.97, 9.11, 10.04], [0.38, 7.98, 3.29], [5.43, 7.27, 3.31], [3.31, 5.5, 3.17], [1.11, 7.88, 7.56], [7.05, 8.01, 0.82], [7.89, 9.46, 4.33], [6.93, 2.63, 1.07], [3.91, 9.67, 3.86], [9.74, 2.85, 0.82]]}}, "density": {"method": "The volume that VASP's r²SCAN+rVV10 gave after the learned potential's quench.", "known_error": "It was 4% from the measured density (root mean square) in 45 oxide glasses and dense films.", "g_per_cm3": 7.14}, "thermal_conductivity": {"method": "Calculated by the harmonic theory of Allen and Feldman, in r²SCAN+rVV10 without spin, by our plane-wave PAW DFT code. That relaxed the cell's atoms again at its volume, to 0.003 eV/Å, and found its force constants by perturbation theory, at 500 eV and Γ. They were interpolated to 4×4×4 wavevectors, with the long-ranged forces of the Born charges. A mode's diffusivity sums its couplings to the others by the heat flux, and we gave that sum's delta function a Gaussian's standard deviation of 1.1 meV, which is four spacings of the lower half of the modes. The modes have Bose–Einstein statistics, and the structure is frozen at every temperature. Anharmonicity, the long free paths of sound waves, any electrons' heat and a film's interfaces are left out.", "known_error": "It usually reads low, and it failed its check on films. For about 55 bulk oxide glasses at room temperature, it gave a median 0.8 of the measured value, and 0.65 to 1.1 for eight in ten. About a quarter of those were measured as diffusivities, which we multiplied by our own heat capacities. For 19 oxide and nitride films the median was 0.8 too, but that range was 0.5 to 1.6, and it predicted the changes between one laboratory's films no better than assuming none. In–Zn and In–Ga–Zn oxides read 0.45 to 0.75, and no oxide of Hf or Zr could be checked. Other temperatures are nearly unchecked, and the cold values can be much lower still, as Si₃N₄'s was at 100 K.", "at_300_k_w_per_m_k": 0.779, "along_x_y_and_z_at_300_k_w_per_m_k": [0.824, 0.783, 0.73], "by_temperature_w_per_m_k": {"100 K": 0.379, "150 K": 0.522, "200 K": 0.633, "250 K": 0.717, "300 K": 0.779, "400 K": 0.86, "500 K": 0.907, "600 K": 0.936}}, "dielectric_response": {"method": "Perturbation theory in r²SCAN+rVV10 by our DFT code, on a shifted 2×2×2 mesh, with the ions' part from the harmonic modes at Γ. One soft mode can dominate that part in a cell.", "known_error": "These weren't themselves checked against measurements. In 356 oxide cells both constants were a median 2% above those of a method in VASP, whose static constant erred by about 25% against measured oxides. That one was 1.6 to 1.8 times too high for five of nine films with much La or Zr, and only 0.4 to 0.6 of the four highest measured constants, those of Nb₂O₅, SrTa₂O₆, LaLuO₃ and a bismuth borate.", "electronic_dielectric_constant": 4.45, "static_dielectric_constant": 18.5, "mean_born_charges_e": {"Hf": 5.19, "Nb": 5.83, "O": -2.48}}, "run_times": ["r²SCAN+rVV10 relaxation, perturbation theory with a field and Allen–Feldman sums in our DFT code (99 atoms): 905 s on 16 vCPUs (AMD EPYC)."]}